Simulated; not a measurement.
{"formula": "Zn3Fe2O7", "space_group": "Cmc2_1", "property": "electric field gradients and quadrupole couplings", "method": {"name": "r²SCAN+U (U = 2.5 eV on Fe)", "program": "dft", "known_error": "In our tests on 74 crystals, none a known magnet or with a U, 83 quadrupole couplings lay typically 10% from the measured ones, but small ones can be far off, and in four salts with nearly degenerate d orbitals Fe's Mössbauer splittings were mostly 1.6 to 3 times too large."}, "notes": ["The gradients are for atoms at rest. Vzz is the tensor's principal value of largest size. A coupling is the size of eQVzz/h, for the isotope's tabulated quadrupole moment Q (Stone, IAEA, INDC(NDS)-0833, 2021). A site's number counts its element's sites in the structure's order.", "The gradients are those of the magnetic state, whose order, uneven filling of the orbitals or slight distortion can give a site a gradient or an asymmetry that the structure's symmetry forbids. Where it makes a site's atoms differ, the largest is given. An NQR line leaves out the hyperfine field of that order, which would split it.", "The remaining notes are on the crystal's structure and ground state.", "In our tests on oxides, the gap in r²SCAN with a U missed measured ones by 0.5 eV on average, and was about as often too wide as too narrow.", "r²SCAN+U can choose the wrong magnetic order, or give one to a crystal that really has none."], "caution": "Some of these results are doubtful; see the notes after them.", "structure": {"cell": {"a": 17.679, "b": 5.248, "c": 5.121}, "sites": [["Zn", "4a", 0, 0.2261, 0], ["Zn", "8b", 0.196, 0.2685, 0.0718], ["Fe", "8b", 0.1035, 0.2579, 0.526], ["O", "4a", 0, 0.1449, 0.61], ["O", "8b", 0.0784, 0.4045, 0.2083], ["O", "8b", 0.1331, 0.0774, 0.816], ["O", "8b", 0.2044, 0.3621, 0.4588]], "relaxed_in": "r²SCAN+U (U = 2.5 eV on Fe)", "starting_structure": "a calculated one from the Alexandria database"}, "values": {"sites": {"Zn1": {"Vzz_1e21_V_per_m2": -5.22, "asymmetry": 0.43, "Vzz_axis": "at 44° to its shortest bond (to O)", "isotope": "67Zn", "quadrupole_coupling_size_MHz": 15.4, "highest_NQR_line_MHz": 4.47}, "Zn2": {"Vzz_1e21_V_per_m2": 3.64, "asymmetry": 0.82, "isotope": "67Zn", "quadrupole_coupling_size_MHz": 10.7, "highest_NQR_line_MHz": 2.92}, "Fe": {"Vzz_1e21_V_per_m2": -4.49, "asymmetry": 0.58}, "O1": {"Vzz_1e21_V_per_m2": 5.11, "asymmetry": 0.63, "isotope": "17O", "quadrupole_coupling_size_MHz": 3.16, "highest_NQR_line_MHz": 0.89}, "O2": {"Vzz_1e21_V_per_m2": 6.25, "asymmetry": 0.96, "isotope": "17O", "quadrupole_coupling_size_MHz": 3.87, "highest_NQR_line_MHz": 1.03}, "O3": {"Vzz_1e21_V_per_m2": 9.37, "asymmetry": 0.52, "isotope": "17O", "quadrupole_coupling_size_MHz": 5.8, "highest_NQR_line_MHz": 1.66}, "O4": {"Vzz_1e21_V_per_m2": 7.1, "asymmetry": 0.52, "isotope": "17O", "quadrupole_coupling_size_MHz": 4.39, "highest_NQR_line_MHz": 1.26}}}, "ground_state": {"method": "r²SCAN+U", "program": "dft", "energy_above_hull_meV_per_atom": 116, "magnetic_order": "antiferromagnetic"}, "notes_on_the_results": {"notes": ["Where the asymmetry is near 1, Vzz's sign and axis say little.", "The remaining notes are on the crystal's structure and ground state.", "The electrons with a U may settle in several states, and this is the lowest that a search found in this cell."]}, "run_times": {"this_property": ["r²SCAN+U single point with electric field gradients (48 atoms, 96 k-points, spin-polarised): 90 s on 16 vCPUs (AMD EPYC)."]}}